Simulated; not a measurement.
{"title": "SiH₃(g) + H* → SiH₄(g), at a surface Ge atom next to Ge on H-covered Si(001)-2×1", "sort": "abstraction by a radical", "process": "epitaxy on Si from the vapour, or its doping, pretreatment or contamination", "equation": "SiH₃(g) + H* → SiH₄(g)", "surface": "H-covered Si(001)-2×1: rows of dimers, eight to a cell. Each dangling bond bears H. The site is the two atoms of one dimer (Ge and Ge), which each bear H. The step takes place at the first of those two atoms. In the equation, * marks a group on the surface.", "molecules": ["the silyl radical"], "series": [{"series": "abstraction by a radical, as the reaction changes (crystal: Si; face: (001)-2×1; cover of the other sites: H; at a surface Ge atom next to Ge)", "what_changes": "the reaction", "here": "SiH₃(g) + H* → SiH₄(g)"}, {"series": "abstraction by a radical, as the site's atoms change (reaction: SiH₃(g) + H* → SiH₄(g); crystal: Si; face: (001)-2×1; cover of the other sites: H)", "what_changes": "the site's atoms", "here": "at a surface Ge atom next to Ge"}], "method": {"slab": "The slab has 7 atomic layers, and was built at the bulk's r²SCAN+rVV10 lattice constants. Its lowest two layers are held, as is the underside's ending of H. The top's reconstruction and cover were chosen, and weren't tested against others. For this record DFT relaxed all but the 64 held atoms of the slab's 160 (Ge₂Si₁₁₀H₄₈), in a periodic cell of 15.37 by 15.37 Å at 90° (2.36 nm²) that is 27.5 Å high.", "dft": "Plane-wave PAW DFT in our DFT code, with a cutoff of 510 eV (around which the plane waves fade out), the single k-point (0.25, 0.25), Gaussian smearing of 0.02 eV and a dipole correction. Each gas is one molecule in a box, at the same cutoff. Structures were converged on r²SCAN+rVV10's own forces, to 0.03 eV/Å unless a doubt says otherwise, by our optimiser, in which a learned potential only chooses the next point. Each energy is then a single point with a search for lower electronic states, magnetic ones included. The values in HSE06-D3(BJ), rev-vdW-DF2 and RPBE are such single points on r²SCAN+rVV10's structures, and not those methods' own minima or saddles. RPBE has no dispersion term, so can put a state that dispersion binds, as it does a large adsorbed molecule, far too high.", "search": "Paths were searched with the potential PET-MAD (PET-MAD-S 1.6, learned from r²SCAN without spin), with D3(BJ) added. From 1 choice of reacting atoms it relaxed 80 poses with the bonds half made, tried to climb from 12 of them to saddles, and drove the bonds from 10 other starts, and found 10 paths, repeats included. One of the lowest paths was then tried in DFT. Each saddle has a negative curvature in DFT, and was followed down on both sides. A lower path, or another reaction altogether, may exist. Any barrier between the gas and the path's start wasn't searched for in DFT.", "clusters": "A value “on a cluster” is the slab's in HSE06-D3(BJ), plus the named method's less HSE06-D3(BJ)'s on H13Ge2Si3, which is cut from each structure around the reacting atoms, with H on its 8 cut bonds. A gas is its own cluster. Those runs are our DFT code's, all-electron and scalar-relativistic, with the functionals in x2c-TZVPPall with added diffuse functions, and with no counterpoise correction. CCSD(T) is on restricted Hartree–Fock orbitals, with a frozen core and frozen natural orbitals, in x2c-TZVPPall, and MP2 adds the step to x2c-QZVPPall with diffuse functions, without extrapolating. Whatever the cluster leaves out, such as most of a molecule's binding by dispersion, stays the hybrid's. As a test of the cut, the change from r²SCAN+rVV10 to HSE06-D3(BJ) in the barrier differs by 0.02 eV between cluster and slab, or 15% of that value.", "zero_point_terms": "They are harmonic, from the vibrations of 10 atoms at and around the reacting bonds, with all the others held. Each is for r²SCAN+rVV10's own states, and needn't suit a method whose value is between others.", "warnings": "The optimiser's points go through the program's interface for dynamics, which can warn of a trajectory's energy whenever the search jumps to an unrelated structure. A real change of electronic state at a given structure shows against its single point, and is then listed as a doubt."}, "known_errors": ["This sort of step missed our check against measurements. Against 3 measured activation energies for an H atom to take hydrogen from silicon or diamond, with zero-point terms added and the lowest of our mechanisms for each, r²SCAN+rVV10 was off by 0.15 eV on average (131% of their mean size), and too low in each. Most of that error is diamond's, as silicon has almost no barrier.", "In 94 random steps of this kind, a second search with two to four times the tries found a path more than 0.1 eV lower, or one with no barrier, in 6, where barriers averaged 1.0 eV. Six slower ones hadn't ended, and neither search can find a mechanism that wasn't among its routes.", "On our structures, mostly of non-metals, VASP's single points repeated 133 of r²SCAN+rVV10's barriers to 0.008 eV on average (1% of their mean size), and 159 reaction energies to 0.012 eV (1%). A finer k-mesh moved such values by under 0.01 eV on average (under 1%), and by 0.17 eV at most.", "Energies are electronic ones, extrapolated to no smearing, with no zero-point, thermal or entropy terms and no spin–orbit coupling. They hold for this slab and coverage, and the slab's size wasn't varied for this case."], "reacting_bonds": {"site_and_mechanism": "the radical bonds to the H atom", "bonds_to_form": ["Si161–H159"], "bonds_to_break": ["Ge11–H159"]}, "outcome": "One saddle was found on the path. The path's largest rise is from the path's end to the products apart.", "values": [{"quantity": "barrier", "definition": "The energy of the saddle less that of intermediate 1.", "eV": {"r²SCAN+rVV10": 0.17, "CCSD(T) on a cluster": 0.39, "HSE06-D3(BJ)": 0.22, "rev-vdW-DF2": 0.12, "RPBE": 0.07, "ωB97M-V on a cluster": 0.35}, "agreement": "The slab's 3 methods with dispersion span 0.10 eV, or 59% of r²SCAN+rVV10's value.", "zero_point_term_to_add_eV": {"r²SCAN+rVV10": -0.05}}, {"quantity": "saddle's energy from the gas", "definition": "The energy of the saddle less that of the reactants apart. It's negative where the saddle lies below the gas's level.", "eV": {"r²SCAN+rVV10": -0.03, "CCSD(T) on a cluster": 0.1, "HSE06-D3(BJ)": -0.12, "rev-vdW-DF2": -0.09, "RPBE": 0.26, "ωB97M-V on a cluster": 0.05}, "agreement": "The slab's 3 methods with dispersion agree on the sign, and span 0.09 eV. CCSD(T) on a cluster has the opposite sign to r²SCAN+rVV10. ωB97M-V on a cluster has the opposite sign to r²SCAN+rVV10.", "zero_point_term_to_add_eV": {"r²SCAN+rVV10": 0.0}}, {"quantity": "reverse barrier", "definition": "The energy of the saddle less that of the path's end.", "eV": {"r²SCAN+rVV10": 0.96, "CCSD(T) on a cluster": 1.21, "HSE06-D3(BJ)": 1.02, "rev-vdW-DF2": 0.99, "RPBE": 0.94, "ωB97M-V on a cluster": 1.26}, "agreement": "The slab's 3 methods with dispersion span 0.06 eV, or 6% of r²SCAN+rVV10's value.", "zero_point_term_to_add_eV": {"r²SCAN+rVV10": -0.11}}, {"quantity": "largest rise", "definition": "Each method's own largest rise from one state to a later one, between the reactants and the products, among the states that it calculated. In r²SCAN+rVV10 it's from the path's end to the products apart.", "eV": {"r²SCAN+rVV10": 0.22, "CCSD(T) on a cluster": 0.39, "HSE06-D3(BJ)": 0.33, "rev-vdW-DF2": 0.22, "RPBE": 0.26, "ωB97M-V on a cluster": 0.35}, "agreement": "The slab's 3 methods with dispersion span 0.11 eV, or 50% of r²SCAN+rVV10's value.", "zero_point_term_to_add_eV": {"r²SCAN+rVV10": -0.03}}, {"quantity": "adsorption energy", "definition": "The energy of intermediate 1 less that of the reactants apart. It's negative where the gas binds, before it reacts. Only places near the reacting sites were searched.", "eV": {"r²SCAN+rVV10": -0.2, "CCSD(T) on a cluster": -0.29, "HSE06-D3(BJ)": -0.34, "rev-vdW-DF2": -0.22, "RPBE": 0.18, "ωB97M-V on a cluster": -0.3}, "agreement": "The slab's 3 methods with dispersion agree on the sign, and span 0.14 eV, or 70% of r²SCAN+rVV10's value. RPBE, without dispersion, has the opposite sign to r²SCAN+rVV10.", "zero_point_term_to_add_eV": {"r²SCAN+rVV10": 0.05}}, {"quantity": "reaction energy", "definition": "The energy of the products apart less that of the reactants apart. It's negative where the step releases energy. The surface after was relaxed from this path's end, and may not be in its lowest form.", "eV": {"r²SCAN+rVV10": -0.77, "CCSD(T) on a cluster": -0.83, "HSE06-D3(BJ)": -0.81, "rev-vdW-DF2": -0.86, "RPBE": -0.86, "ωB97M-V on a cluster": -0.92}, "agreement": "The slab's 3 methods with dispersion agree on the sign, and span 0.09 eV, or 12% of r²SCAN+rVV10's value. RPBE, without dispersion, has the same sign as r²SCAN+rVV10.", "zero_point_term_to_add_eV": {"r²SCAN+rVV10": 0.07}}, {"quantity": "reaction energy before anything leaves", "definition": "The energy of the path's end less that of the reactants apart.", "eV": {"r²SCAN+rVV10": -0.99, "CCSD(T) on a cluster": -1.11, "HSE06-D3(BJ)": -1.14, "rev-vdW-DF2": -1.09, "RPBE": -0.68, "ωB97M-V on a cluster": -1.21}, "agreement": "The slab's 3 methods with dispersion agree on the sign, and span 0.15 eV, or 15% of r²SCAN+rVV10's value. RPBE, without dispersion, has the same sign as r²SCAN+rVV10.", "zero_point_term_to_add_eV": {"r²SCAN+rVV10": 0.1}}, {"quantity": "desorption energy of what leaves", "definition": "The energy of the products apart less that of the path's end. It includes the surface's relaxation afterwards, and no barrier to it was searched for.", "eV": {"r²SCAN+rVV10": 0.22, "CCSD(T) on a cluster": 0.28, "HSE06-D3(BJ)": 0.33, "rev-vdW-DF2": 0.22, "RPBE": -0.18, "ωB97M-V on a cluster": 0.29}, "agreement": "The slab's 3 methods with dispersion agree on the sign, and span 0.11 eV, or 50% of r²SCAN+rVV10's value. RPBE, without dispersion, has the opposite sign to r²SCAN+rVV10.", "zero_point_term_to_add_eV": {"r²SCAN+rVV10": -0.03}}], "rate_constants": {"about": "log₁₀ of rates in s⁻¹ over one saddle at one site, by harmonic transition-state theory. Each takes its method's energies, and r²SCAN+rVV10's quantum vibrations of the atoms that the zero-point terms cover, with those under 50 cm⁻¹ raised to that. The spread is that of the methods with dispersion. It isn't the whole error, since tunnelling, other paths, anharmonic motion and the other atoms' entropy are left out. None is given where a barrier is too low for the theory, or from a molecule that the method binds by under 3kT. They haven't been checked against measurements, and aren't rates of growth or etching.", "tables": [{"of": "From the gas over the saddle. It's for a free site and an ideal gas at 1 Torr, and holds while adsorbed molecules mostly desorb again. None is given where they would mostly fill the site.", "rates": [{"celsius": 400, "log10_per_second": {"r²SCAN+rVV10": 3.6, "CCSD(T) on a cluster": 2.6, "HSE06-D3(BJ)": 4.2, "rev-vdW-DF2": 4.0, "RPBE": 1.4, "ωB97M-V on a cluster": 2.9}, "spread_in_decades": 1.6}, {"celsius": 600, "log10_per_second": {"r²SCAN+rVV10": 3.7, "CCSD(T) on a cluster": 2.9, "HSE06-D3(BJ)": 4.2, "rev-vdW-DF2": 4.0, "RPBE": 2.0, "ωB97M-V on a cluster": 3.2}, "spread_in_decades": 1.3}, {"celsius": 800, "log10_per_second": {"r²SCAN+rVV10": 3.8, "CCSD(T) on a cluster": 3.2, "HSE06-D3(BJ)": 4.2, "rev-vdW-DF2": 4.1, "RPBE": 2.4, "ωB97M-V on a cluster": 3.4}, "spread_in_decades": 1.0}, {"celsius": 1000, "log10_per_second": {"r²SCAN+rVV10": 3.9, "CCSD(T) on a cluster": 3.4, "HSE06-D3(BJ)": 4.2, "rev-vdW-DF2": 4.1, "RPBE": 2.7, "ωB97M-V on a cluster": 3.6}, "spread_in_decades": 0.8}]}, {"of": "From intermediate 1 over the saddle. The molecule can desorb instead, so this doesn't rank gases by how readily they react.", "rates": [{"celsius": 400, "log10_per_second": {"r²SCAN+rVV10": null, "CCSD(T) on a cluster": 10.1, "HSE06-D3(BJ)": 11.3, "rev-vdW-DF2": null, "RPBE": null, "ωB97M-V on a cluster": 10.3}}, {"celsius": 600, "log10_per_second": {"r²SCAN+rVV10": null, "CCSD(T) on a cluster": 10.7, "HSE06-D3(BJ)": 11.7, "rev-vdW-DF2": null, "RPBE": null, "ωB97M-V on a cluster": 10.9}}, {"celsius": 800, "log10_per_second": {"r²SCAN+rVV10": null, "CCSD(T) on a cluster": null, "HSE06-D3(BJ)": 11.9, "rev-vdW-DF2": null, "RPBE": null, "ωB97M-V on a cluster": null}}]}, {"of": "Backwards from the path's end over the saddle. The molecule can desorb instead, so this doesn't rank gases by how readily they react.", "rates": [{"celsius": 400, "log10_per_second": {"r²SCAN+rVV10": 6.1, "CCSD(T) on a cluster": 4.3, "HSE06-D3(BJ)": 5.7, "rev-vdW-DF2": 5.9, "RPBE": null, "ωB97M-V on a cluster": 3.9}, "spread_in_decades": 2.2}, {"celsius": 600, "log10_per_second": {"r²SCAN+rVV10": null, "CCSD(T) on a cluster": 6.2, "HSE06-D3(BJ)": 7.3, "rev-vdW-DF2": null, "RPBE": null, "ωB97M-V on a cluster": 5.9}}, {"celsius": 800, "log10_per_second": {"r²SCAN+rVV10": null, "CCSD(T) on a cluster": null, "HSE06-D3(BJ)": 8.4, "rev-vdW-DF2": null, "RPBE": null, "ωB97M-V on a cluster": null}}]}]}, "notes": ["Where two minima follow each other on the path, the saddle between them wasn't located. They can differ in conformation or in bonding.", "In the potential, 10 of the 10 paths that were found reached the product with no saddle."], "states": {"about": "All of these are r²SCAN+rVV10's, unless a key names another method. An atom's number is its place in the cell, and a bonded neighbour is any atom within about 1.3 times the sum of the covalent radii, which at a saddle can be a mere contact. Energies count from the surface before the step, with any arriving gas far away. An imaginary wavenumber is from DFT's curvature along a direction that the optimiser's model gave, so its size is a lower limit. Stiff vibrations are the harmonic ones above 1300 cm⁻¹, of the atoms around the reacting bonds alone. Bader's charges are left out where their basins were doubtful, and on a slab with covalent bonds between like atoms, where their signs can mislead. Löwdin's are on another scale, and are too positive by the electrons that their orbitals miss, as their mean shows. Atoms' moments are Hirshfeld's. A slab's gap and edges are those of the whole thin slab at its k-points, surface states and underside included, so they aren't the material's own. Those points omit Γ, so they can overstate even the slab's gap, and serve only to compare states. Where a molecule has no bound empty level, its LUMO is a state of its box. The dipole is the whole cell's, and is positive where its positive end is on top.", "in_order": [{"state": "the surface before the step", "is": "a minimum", "lengths_Å": {"Ge11–H159": 1.54}, "stiff_vibrations_per_cm": [2061, 2067], "bonded_neighbours_Å": {"Ge11": "H159 1.54, Si23 2.39, Si27 2.39, Ge12 2.49", "H159": "Ge11 1.54"}, "loewdin_charges_e": {"Ge11": 0.05, "H159": -0.01, "mean of all atoms": 0.04}, "gap_eV": {"r²SCAN+rVV10": 1.99, "HSE06-D3(BJ)": 2.44}, "band_edges_from_the_vacuum_eV": {"r²SCAN+rVV10": {"highest_filled": -5.37, "lowest_empty": -3.38}, "HSE06-D3(BJ)": {"highest_filled": -5.62, "lowest_empty": -3.17}}, "dipole_e_Å": 0.21}, {"state": "the arriving gas", "is": "a molecule of SiH₃", "stiff_vibrations_per_cm": [2203, 2240, 2241], "bonded_neighbours_Å": {"Si161": "H164 1.48, H162 1.48, H163 1.48"}, "loewdin_charges_e": {"Si161": 0.39, "mean of all atoms": 0.05}, "moments_muB": {"molecule": 1.0, "Si161": 0.86}, "homo_lumo_gap_eV": {"r²SCAN+rVV10": 2.72, "HSE06-D3(BJ)": 3.07}}, {"state": "the path's start", "is": "a minimum", "energy_eV": -0.16, "lengths_Å": {"Si161–H159": 2.62, "Ge11–H159": 1.54}}, {"state": "intermediate 1", "is": "a minimum", "energy_eV": -0.2, "lengths_Å": {"Si161–H159": 2.84, "Ge11–H159": 1.54}, "stiff_vibrations_per_cm": [2037, 2065, 2184, 2221, 2233], "bonded_neighbours_Å": {"Ge11": "H159 1.54, Si27 2.39, Si23 2.39, Ge12 2.49", "H159": "Ge11 1.54", "Si161": "H164 1.48, H163 1.48, H162 1.49"}, "loewdin_charges_e": {"Ge11": 0.06, "H159": -0.03, "Si161": 0.36, "mean of all atoms": 0.04}, "moments_muB": {"cell": 1.0, "Si161": 0.79}, "gap_eV": {"r²SCAN+rVV10": 1.99, "HSE06-D3(BJ)": 2.44}, "dipole_e_Å": 0.22}, {"state": "the saddle", "is": "a saddle", "energy_eV": -0.03, "lengths_Å": {"Si161–H159": 2.06, "Ge11–H159": 1.61}, "angles_deg": {"Ge11–H159–Si161": 155}, "imaginary_wavenumber_per_cm": 619, "stiff_vibrations_per_cm": [1431, 2064, 2243, 2292, 2302], "bonded_neighbours_Å": {"Ge11": "H159 1.61, Si23 2.39, Si27 2.39, Ge12 2.50", "H159": "Ge11 1.61", "Si161": "H164 1.47, H163 1.47, H162 1.47"}, "loewdin_charges_e": {"Ge11": 0.06, "H159": -0.05, "Si161": 0.35, "mean of all atoms": 0.04}, "moments_muB": {"cell": 1.0, "Si161": 0.64, "Ge11": 0.11}, "gap_eV": {"r²SCAN+rVV10": 1.08, "HSE06-D3(BJ)": 1.39}, "dipole_e_Å": 0.24}, {"state": "the path's end", "is": "a minimum", "energy_eV": -0.99, "lengths_Å": {"Si161–H159": 1.48, "Ge11–H159": 3.34}, "stiff_vibrations_per_cm": [2065, 2216, 2219, 2229, 2231], "bonded_neighbours_Å": {"Ge11": "Si27 2.39, Si23 2.39, Ge12 2.50", "H159": "Si161 1.48", "Si161": "H159 1.48, H163 1.48, H164 1.48, H162 1.48"}, "loewdin_charges_e": {"Ge11": -0.02, "H159": -0.08, "Si161": 0.52, "mean of all atoms": 0.04}, "moments_muB": {"cell": 1.0, "Ge11": 0.51}, "gap_eV": {"r²SCAN+rVV10": 0.99, "HSE06-D3(BJ)": 1.35}, "dipole_e_Å": 0.21}, {"state": "the surface after the step", "is": "a minimum", "stiff_vibrations_per_cm": [2065], "bonded_neighbours_Å": {"Ge11": "Si23 2.39, Si27 2.39, Ge12 2.50"}, "loewdin_charges_e": {"Ge11": -0.02, "mean of all atoms": 0.04}, "moments_muB": {"cell": 1.0, "Ge11": 0.56}, "gap_eV": {"r²SCAN+rVV10": 1.02, "HSE06-D3(BJ)": 1.38}, "band_edges_from_the_vacuum_eV": {"r²SCAN+rVV10": {"highest_filled": -5.09, "lowest_empty": -4.07}, "HSE06-D3(BJ)": {"highest_filled": -5.27, "lowest_empty": -3.89}}, "dipole_e_Å": 0.2}, {"state": "the leaving gas", "is": "a molecule of SiH₄", "lengths_Å": {"Si161–H159": 1.48}, "stiff_vibrations_per_cm": [2236, 2242, 2242, 2243], "bonded_neighbours_Å": {"H159": "Si161 1.48", "Si161": "H159 1.48, H163 1.48, H162 1.48, H164 1.48"}, "loewdin_charges_e": {"H159": -0.08, "Si161": 0.56, "mean of all atoms": 0.05}, "homo_lumo_gap_eV": {"r²SCAN+rVV10": 8.81, "HSE06-D3(BJ)": 9.02}}]}, "structures": {"about": "Positions in Å of the reacting groups and the atoms that hold them, with the vacuum along +z. The slab is periodic in its plane, so two bonded atoms may be printed a cell apart. The minima and saddles are r²SCAN+rVV10's.", "the path's start": "Ge11 8.42 7.69 15.02; Ge12 10.90 7.69 15.01; Si23 7.80 5.74 13.78; Si27 7.80 9.63 13.78; H159 7.94 7.69 16.48; Si161 5.62 7.61 17.70; H162 5.71 6.42 16.82; H163 6.65 7.56 18.77; H164 5.72 8.88 16.93", "the saddle": "Ge11 8.37 7.68 15.02; Ge12 10.87 7.69 15.03; Si23 7.79 5.74 13.76; Si27 7.78 9.64 13.77; H159 7.67 7.56 16.47; Si161 6.28 6.83 17.80; H162 5.77 5.99 16.71; H163 7.43 6.38 18.60; H164 5.81 8.22 17.92", "the path's end": "Ge11 8.39 7.69 15.02; Ge12 10.89 7.69 15.03; Si23 7.79 5.74 13.77; Si27 7.78 9.63 13.77; H159 6.07 8.09 17.39; Si161 6.05 6.62 17.60; H162 5.79 5.94 16.30; H163 7.36 6.17 18.14; H164 4.97 6.27 18.55"}, "run_times": ["relaxations with the learned potential PET-MAD and D3(BJ) (160 atoms): 35 s on 8 vCPUs (AMD EPYC).", "search for the step's paths with the learned potential PET-MAD and D3(BJ) (164 atoms): 1,498 s on 16 vCPUs (AMD EPYC).", "r²SCAN+rVV10 relaxation in our DFT code, with the learned potential PET-MAD choosing the steps, 2 runs (159 to 160 atoms): 54 to 416 s each on 16 vCPUs (AMD EPYC).", "r²SCAN+rVV10 single point in our DFT code, with a search for lower electronic states, 6 runs (159 to 164 atoms): 128 to 340 s each on 16 vCPUs (AMD EPYC).", "r²SCAN+rVV10 relaxation of a molecule in our DFT code, with the learned potential PET-MAD choosing the steps, 2 runs (4 to 5 atoms): 31 to 36 s each on 8 vCPUs (AMD EPYC).", "r²SCAN+rVV10 single point of a molecule in our DFT code, with a search for lower electronic states, 2 runs (4 to 5 atoms): 18 to 30 s each on 8 vCPUs (AMD EPYC, Intel Xeon).", "r²SCAN+rVV10 search for saddles and their ends in our DFT code, with the learned potential PET-MAD choosing the steps (164 atoms): 4,408 s on 16 vCPUs (AMD EPYC).", "rev-vdW-DF2 single point of a molecule in our DFT code, with a search for lower electronic states, 2 runs (4 to 5 atoms): 13 to 21 s each on 8 vCPUs (AMD EPYC).", "RPBE single point of a molecule in our DFT code, with a search for lower electronic states, 2 runs (4 to 5 atoms): 8 to 12 s each on 8 vCPUs (AMD EPYC).", "HSE06-D3(BJ) single point of a molecule in our DFT code, with a search for lower electronic states, 2 runs (4 to 5 atoms): 10 to 26 s each on 8 vCPUs (AMD EPYC).", "rev-vdW-DF2 single point in our DFT code, with a search for lower electronic states (160 atoms): 64 s on 16 vCPUs (AMD EPYC).", "RPBE single point in our DFT code, with a search for lower electronic states (160 atoms): 91 s on 16 vCPUs (Intel Xeon).", "HSE06-D3(BJ) single point in our DFT code, with a search for lower electronic states (160 atoms): 25 s on one H200.", "rev-vdW-DF2 single points on 4 structures in our DFT code, with a search for lower electronic states (164 atoms): 613 s on 16 vCPUs (AMD EPYC).", "RPBE single points on 4 structures in our DFT code, with a search for lower electronic states (164 atoms): 672 s on 16 vCPUs (AMD EPYC).", "HSE06-D3(BJ) single points on 4 structures in our DFT code, with a search for lower electronic states (164 atoms): 95 s on one H200.", "r²SCAN+rVV10 force constants by finite differences in our DFT code, 5 runs (159 to 164 atoms): 383 to 2,175 s each on 16 vCPUs (AMD EPYC).", "r²SCAN+rVV10 force constants by finite differences in our DFT code, 2 runs (4 to 5 atoms): 109 to 111 s each on 8 vCPUs (AMD EPYC).", "single points of a molecule or a capped cluster in HSE06-D3(BJ), ωB97M-V, r²SCAN+rVV10, in a triple-zeta basis, in our DFT code, 7 runs (4 to 18 atoms): 4 to 57 s each on 8 vCPUs (AMD EPYC, Intel Xeon).", "CCSD(T) of a molecule or a capped cluster in a triple-zeta basis, with MP2 in a quadruple-zeta one, in our DFT code, 5 runs (13 to 18 atoms): 52 to 309 s each on 16 vCPUs (AMD EPYC, Intel Xeon).", "CCSD(T) of a molecule or a capped cluster in a triple-zeta basis, with MP2 in a quadruple-zeta one, in our DFT code, 2 runs (4 to 5 atoms): 4 to 7 s each on 8 vCPUs (AMD EPYC, Intel Xeon)."]}